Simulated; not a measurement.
{"formula": "Pr3WO6(BO3)", "space_group": "P6_3", "property": "orbital make-up of the electronic states", "method": {"name": "r²SCAN, with Löwdin's projections of the states", "program": "our DFT code", "known_error": "In our tests on 61 crystals, our DFT code and VASP agreed within 0.05 eV on a centre and 1 point on a share nine times in ten, but another choice of orbitals often changes a share by 10 to 60% of itself, and typically moves a centre by 0.1 eV, or by 0.3 for an early metal's d and 0.7 for a metal's p."}, "notes": ["Our DFT code projects the states on free atoms' orbitals, made orthogonal by Löwdin's method, and our own script averages over energy, so counts and shares are approximate.", "A shell's centre is the mean energy of the middle 80% of its filled states, over all its element's atoms, and its marks are the means around their 10% and 90% points. Its count includes its share of the bonds, so a formally empty shell has one too.", "What a shell has below the lowest energy that is counted, as in the 2s bands of N, O and F, is left out, so its count can be short.", "Energies are from the valence-band top, and states are counted down to −12 eV. A shell may have gaps between its marks, so its centre is a mean and needn't be a level. Weight in a distant band can pull a mark far out, and the centre too.", "The shares of the highest filled and the lowest empty state are means over any states that are degenerate with them. Those within 0.3 eV can differ, since a flatter band nearby can outweigh that state.", "The rest of the states lies in shells that aren't named, such as most elements' outer s, or in no orbital, as between the atoms. Most metals' empty p shells aren't projected on, so their neighbours' counts and shares take in part of that weight.", "The d shell of Pr is wide enough to take in part of the neighbours' states, so its weight in the filled states can be too high.", "These states are calculated without spin–orbit coupling, which would split W 5d.", "The remaining notes are on the crystal's structure and ground state.", "Pr is calculated as trivalent, with its 4f electrons held in the core, so their moment and levels are left out. Its PAW file is pslibrary's, regenerated with an added f projector that was set by agreement with VASP.", "Pr's filled 4f level can really lie above the anions' bands, and narrow the gap greatly.", "The gap in r²SCAN is usually too narrow, unless a real 4f level lies inside it.", "The ground state's values with spin–orbit coupling are our DFT code's without it, plus the changes that VASP finds in r²SCAN, since our DFT code can't add it with our PAW files that hold 4f electrons in the core."], "structure": {"cell": {"a": 8.774, "c": 5.578}, "sites": [["Pr", "6c", 0.0842, 0.3592, 0], ["W", "2b", "1/3", "2/3", 0.459], ["B", "2a", 0, 0, 0.3431], ["O", "6c", 0.0449, 0.1741, 0.3508], ["O", "6c", 0.1402, 0.6213, 0.2352], ["O", "6c", 0.2013, 0.7285, 0.6604]], "relaxed_in": "r²SCAN", "starting_structure": "a calculated one from the Materials Project"}, "values": {"filled_shells": {"Pr 5d": {"electrons_per_atom": 1.1, "centre_eV": -2.49, "lower_mark_eV": -4.6, "upper_mark_eV": -0.7}, "W 5d": {"electrons_per_atom": 3.0, "centre_eV": -3.95, "lower_mark_eV": -4.4, "upper_mark_eV": -2.8}, "B 2p": {"electrons_per_atom": 1.0, "centre_eV": -4.09, "lower_mark_eV": -4.9, "upper_mark_eV": -2.4}, "O 2p": {"electrons_per_atom": 4.9, "centre_eV": -1.97, "lower_mark_eV": -4.4, "upper_mark_eV": -0.4}}, "shares_within_0.3_eV_of_the_valence_band_top_percent": {"O 2p": 94, "Pr 5d": 3, "the rest": 3}, "shares_within_0.3_eV_of_the_conduction_band_bottom_percent": {"W 5d": 61, "O 2p": 21, "Pr 5d": 11, "the rest": 7}, "shares_of_the_highest_filled_state_percent": {"O 2p": 95, "Pr 5d": 2, "the rest": 2}, "shares_of_the_lowest_empty_state_percent": {"W 5d": 63, "O 2p": 18, "Pr 5d": 10, "B 2p": 1, "the rest": 8}}, "ground_state": {"method": "r²SCAN", "program": "our DFT code", "energy_above_hull_meV_per_atom": 0, "magnetic_order_without_4f_moments": "none"}, "run_times": {"this_property": ["Our DFT code, r²SCAN single point with density of states (28 atoms, 80 k-points, 640-point k-mesh for the density of states): 82 s on 16 vCPUs (AMD EPYC)."]}}